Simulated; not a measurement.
{"title": "A matched pair for the selective deposition of Si: SiHCl₃, with no inhibitor, on bare SiGe and on SiO₂", "precursor": "SiHCl₃ [trichlorosilane]", "series": ["Selective deposition: SiHCl₃ [trichlorosilane], with no inhibitor, on two surfaces. The first is each member in turn, and the second is amorphous SiO₂ with 4.1 OH per nm²", "Selective deposition: each precursor, with no inhibitor, on two surfaces. The first is bare Si₀.₅Ge₀.₅(100), with buckled dimers (p(2×2)), and the second is amorphous SiO₂ with 4.1 OH per nm²"], "method": "Plane-wave PAW DFT, on periodic slabs. Learned potentials quenched any glass and proposed the poses and paths, and r²SCAN+rVV10 refined the lowest, so it gives the structures, bond lengths and charges. The other functionals' energies are single points on those structures, with hybrids only where the slab has a gap. A lower pose or path may exist, and only a few sorts of first reaction were searched.", "known_errors": "Such calculations failed our test of whether they predict a measured selectivity. A kinetic rule, which we fixed beforehand, turned their energies into a call of growth on one surface, on the other, or with no selectivity. It was right for 22 of 50 published cases (44%), where always saying “no selectivity” is right for 25. Of the 25 selective cases it got 6 and had 3 backwards, and it called 9 of the other 25 selective. Where all the functionals agreed it was right for 19 of 38. On 24 further cases it got 11, as does that same guess. This tests the slabs, the energies and that rule together, and says nothing of any one energy's accuracy. The simpler comparisons of rates that are given here weren't tested themselves, and neither they nor the methods' agreement should be read as a forecast of whether or where a film grows. Each surface is one small, ideal patch, which is taken to stay as it is. A rate is that of the most reactive site that was found, however scarce, so a face with few such sites can seem as reactive as one with many. Steps, grain boundaries, dirt, later reactions, the precursor's decomposition in the gas and the growth of nuclei are left out, so a ratio of first steps' rates isn't a film's selectivity. This method's transition states missed our check against measurements: r²SCAN+rVV10 put 18 of 19, mostly of small molecules on silicon and metals, lower against the gas than experiments do, and was off by 0.38 eV on average (76% of their mean size, or 3.7 decades in a rate at 250 °C), and rev-vdW-DF2 by 0.30 eV (59%). A second check judged r²SCAN+rVV10's mean errors by pass marks that we fixed beforehand. Its measurements are mostly of small molecules, and its desorptions mostly of weakly bound ones, near 200 K. The 55 free-energy barriers to desorption from metals were 22% off, mostly too high, which passes, but is no better than guessing one value for all (rev-vdW-DF2 was 30% off, mostly too low, and misses). Without Au and Ag r²SCAN+rVV10's error is 32%, which would miss. The 31 on bare oxides and graphite were 18% off, which passes (rev-vdW-DF2 was 29% off, and misses). The 20 prefactors of desorption were 1.5 decades off, mostly too high, which only just passes, but is no better than guessing one value for all. The 16 free-energy barriers to a first reaction on metals were 26% off, mostly too low, which misses (rev-vdW-DF2 was 26% off, mostly too low, and misses). The 14 free-energy barriers to a layer's decomposition on metals were 51% off, mostly too high, which misses, and is no better than guessing one value for all (rev-vdW-DF2 was 50% off, and misses). The worst was four times too high, in a perfect layer that left its fragments no free site, and 3 more layers gave no value. The 10 chances that a precursor reacts at a collision were 4.2 decades off, too high in 8, which misses, and is no better than guessing one value for all (rev-vdW-DF2 was 4.0 decades off, too high in 8, and misses). About half of those references are our estimates from the dose that saturates a face, whereas the calculation is for its best site. The 12 chances that H₂ or CH₄ reacts at a collision with a metal were 1.6 decades off, too high in 12, which passes (rev-vdW-DF2 was 1.0 decades off, too high in 10, and passes). The 43 full layers' densities were 27% off, which misses. On metals the outcome was right for 42 of 43 molecules that react on heating, and 18 of 27 that leave whole, which misses. Another 5 of its slowest cases hadn't ended. No rate was checked for a precursor of Mo, Ru or Hf, on a native oxide, or for any precursor on a layer. The SiO₂ slab isn't in its lowest form. The values here count from the slab as it was prepared, unless they say otherwise.", "definitions": "Energies are electronic ones, in eV, with no zero-point term. A binding energy, a top and a reaction energy count from the surface and the molecule apart, and are negative where they lie lower. A reaction's top is its highest saddle, or what stands in for one, and its products may lie higher still. Its barrier is that top above the whole molecule's bound state, as it's given. No barrier was searched between that state and the gas or a path's start, so the desorption barrier is taken as the binding's size. A reaction's values are those of the site where its path was followed, and its product may lie lower at another. A table of the fastest reaction's rates takes each method's own fastest at each temperature. A star marks what is bound to the surface, and ·H a molecule or ligand that has taken up a hydrogen.", "rates": {"about": "Rates are by transition-state theory, from each named method's energies on r²SCAN+rVV10's structures, with a value for each temperature. The spread is the range of the methods' logarithms. rev-vdW-DF2 and optB88-vdW are close kin, so their agreement shows little. Gases are ideal, with their translation, rigid rotation, symmetry number and spin. Calculated vibrations are r²SCAN+rVV10's harmonic ones, of the whole molecule and of the surface's light atoms that it engages. A small imaginary one counts as real, and any under 50 cm⁻¹ is raised to that. Estimated vibrations come from a rule of ours, which turns a gas's rigid motions into soft vibrations and is fitted to calculated ones, so their prefactors are only typical ones. On 919 calculated states, most of them outside that fit, it misses the free energy's thermal part by 12% on average (about 13-fold in a rate at 280 °C), and by far more with bulky ligands, so it's shifted to match a like calculated state where there is one. Every site is taken to cover 0.2 nm², to match the calculated one, to ignore its neighbours and to trap each molecule that strikes it while it's empty. Desorption follows from that by detailed balance. “At once” marks a constant over kT/h, about 10¹³ s⁻¹, where this theory fails and no spread is given. A reaction's rate is how fast an unreacted site is converted for good, if that were its only reaction. A product can fall back until its by-product leaves, or until a further step uses it up, which is assumed to take a second. Only the time that a site spends unreacted is counted, so a rate can exceed that step's. The rate includes the wait for a molecule, so it can't exceed the collisions, and methods that all reach that limit may still differ on the barrier. Tunnelling, other conformers and a weakly bound molecule's free gliding are left out, so the spread isn't the whole error. These are single steps on an ideal face, and not rates of growth.", "celsius": [400, 500, 600], "pressures_Pa": {"precursor": 10}}, "surfaces": {"bare SiGe": {"is": "bare Si₀.₅Ge₀.₅(100), with buckled dimers (p(2×2))", "note": "The alloy is one random arrangement, with each layer half Ge and every dimer Si–Ge, whereas Ge gathers at a real face.", "slab's_band_edges_from_the_vacuum_eV": {"r²SCAN+rVV10": {"highest_filled": -5.3, "lowest_empty": -4.73}, "HSE06-D3(BJ)": {"highest_filled": -5.44, "lowest_empty": -4.52}}}, "SiO₂": {"is": "amorphous SiO₂ with 4.1 OH per nm²", "note": "This is one patch of 1.5 nm² of one glass, whose sites differ from each other and from other patches'. It has strained small rings, and hollows about 5 Å deep.", "slab's_band_edges_from_the_vacuum_eV": {"r²SCAN+rVV10": {"highest_filled": -8.15, "lowest_empty": -1.93}, "HSE06-D3(BJ)": {"highest_filled": -9.09, "lowest_empty": -1.75}}}}, "precursor_on_the_clean_surfaces": {"bare SiGe": {"cell": "1.22 nm², 72 atoms before the gas, 2×2 k-points and 510 eV", "doubts": ["Scissions were searched for within a row of dimers. One across the trough between two rows is given only if a pose fell that way, and its top might be lower, as one molecule's was by 0.25 eV."], "whole_molecule": {"held_by": "no bond or hydrogen bond, going by distances", "shortest_distances_Å": {"its Cl to the face's Si": 2.99}, "binding_energy_eV": {"r²SCAN+rVV10": -0.45, "rev-vdW-DF2": -0.4, "optB88-vdW": -0.51, "HSE06-D3(BJ)": -0.67, "spread": "0.27 eV (60%)"}, "vibrations": "calculated", "desorption": {"log10_rate_constant_per_second": {"r²SCAN+rVV10": ["at once", "at once", "at once"], "rev-vdW-DF2": ["at once", "at once", "at once"], "optB88-vdW": [12.9, "at once", "at once"], "HSE06-D3(BJ)": [11.7, 12.2, 12.6]}}}, "fastest_reaction_by_r²SCAN+rVV10_at_500_C": {"equation": "SiHCl₃ → SiHCl₂* + Cl* (one of its paths)", "sort": "scission of its Si–Cl bond", "lengths_at_its_top_Å": {"Si–Cl, parting": 2.18, "Si–Ge, forming": 2.96, "Cl–Si, forming": 2.4}, "barrier_eV": {"r²SCAN+rVV10": 0.29, "rev-vdW-DF2": 0.35, "optB88-vdW": 0.4, "HSE06-D3(BJ)": 0.37, "spread": "0.11 eV (38%)"}, "top_eV": {"r²SCAN+rVV10": -0.16, "rev-vdW-DF2": -0.05, "optB88-vdW": -0.11, "HSE06-D3(BJ)": -0.3, "spread": "0.25 eV (156%)"}, "reaction_energy_eV": {"r²SCAN+rVV10": -2.1, "rev-vdW-DF2": -1.82, "optB88-vdW": -1.95, "HSE06-D3(BJ)": -2.32, "spread": "0.50 eV (24%)"}, "vibrations": "calculated", "log10_prefactor_per_second_at_500_C": 11.8}, "log10_rate_of_the_fastest_reaction_per_site_per_second": {"r²SCAN+rVV10": [0.6, 0.4, -0.5], "rev-vdW-DF2": [-0.1, -0.7, -1.9], "optB88-vdW": [0.5, 0.1, -1.1], "HSE06-D3(BJ)": [1.7, 1.5, 0.9], "spread": [1.8, 2.2, 2.8]}, "other_reactions": [{"equation": "SiHCl₃ → SiHCl₂* + Cl* (one of its paths)", "r²SCAN+rVV10": {"top_eV": -0.11, "reaction_energy_eV": -2.11}}]}, "SiO₂": {"cell": "1.45 nm², 101 atoms before the gas, 1×1 k-points and 540 eV", "whole_molecule": {"held_by": "1 hydrogen bond between its Cl and the face's H", "shortest_distances_Å": {"its Cl to the face's H": 2.56}, "bader_charge_of_the_bound_molecule_e": 0.02, "binding_energy_eV": {"r²SCAN+rVV10": -0.62, "rev-vdW-DF2": -0.58, "optB88-vdW": -0.82, "HSE06-D3(BJ)": -0.78, "ωB97M-V": -0.68, "spread": "0.24 eV (39%)"}, "vibrations": "calculated", "desorption": {"log10_prefactor_per_second_at_500_C": 15.6, "log10_rate_constant_per_second": {"r²SCAN+rVV10": [12.1, 12.6, 12.9], "rev-vdW-DF2": [12.5, 12.9, 13.2], "optB88-vdW": [10.7, 11.3, 11.8], "HSE06-D3(BJ)": [11.0, 11.6, 12.0], "ωB97M-V": [11.7, 12.2, 12.6], "spread": [1.8, 1.6, 1.4]}}}, "fastest_reaction_by_r²SCAN+rVV10_at_500_C": {"equation": "O–H* + SiHCl₃ → O–SiHCl₂* + HCl", "doubts": ["Some of these results are doubtful; see the notes after them."], "sort": "exchange of its Cl with the face's O–H", "lengths_at_its_top_Å": {"O–Si, forming": 1.9}, "barrier_eV": {"r²SCAN+rVV10": 0.83, "rev-vdW-DF2": 0.89, "optB88-vdW": 0.99, "HSE06-D3(BJ)": 0.97, "ωB97M-V": 0.92, "spread": "0.16 eV (19%)"}, "top_eV": {"r²SCAN+rVV10": 0.21, "rev-vdW-DF2": 0.31, "optB88-vdW": 0.17, "HSE06-D3(BJ)": 0.19, "ωB97M-V": 0.24, "spread": "0.14 eV (67%)"}, "reaction_energy_with_the_by_product_in_the_gas_eV": {"r²SCAN+rVV10": -0.29, "rev-vdW-DF2": -0.24, "optB88-vdW": -0.37, "HSE06-D3(BJ)": -0.36, "ωB97M-V": -0.34, "spread": "0.13 eV (45%)"}, "desorption_barrier_of_the_by_product_eV": {"r²SCAN+rVV10": 0.44, "rev-vdW-DF2": 0.36, "optB88-vdW": 0.41, "HSE06-D3(BJ)": 0.39, "ωB97M-V": 0.37, "spread": "0.08 eV (18%)"}, "vibrations": "calculated", "log10_prefactor_per_second_at_500_C": 10.3, "notes_on_the_results": {"doubts": ["Its top is that of an earlier step, on the one way that DFT traced back from its path's start, and another way might be lower."]}}, "log10_rate_of_the_fastest_reaction_per_site_per_second": {"r²SCAN+rVV10": [-3.0, -2.7, -2.6], "rev-vdW-DF2": [-3.7, -3.4, -3.2], "optB88-vdW": [-2.7, -2.5, -2.4], "HSE06-D3(BJ)": [-2.8, -2.6, -2.5], "ωB97M-V": [-3.2, -2.9, -2.8], "spread": [1.0, 0.9, 0.8]}, "other_reactions": [{"equation": "O–H* + SiHCl₃ → O–SiCl₃* + H₂", "r²SCAN+rVV10": {"top_eV": 0.58, "reaction_energy_with_the_by_product_in_the_gas_eV": -1.16}}]}}, "comparison": {"about": "These are calculated steps on ideal slabs, and no forecast of whether or where a film grows, even where the methods agree. A rule that we built on such steps called 22 of 50 published cases of selective deposition rightly (44%), where always saying “no selectivity” gets 25. What follows comes from the same states as the rates above. The precursor's uptake is how often an empty site gains it for at least a second. Where the bound molecule stays that long, every collision is assumed to count, less any that a calculated saddle before that state turns back. Otherwise it's the collisions times the chance of its likeliest reaction that leaves its central atom there. It has a range where a product can fall back or carry that atom off, or where the whole molecule, if it ignored its neighbours, would fill most sites but leaves within a second, as the further step that uses that state up takes a second or no time. Where r²SCAN+rVV10 has a by-product leave within that second, its calculated exit is the further step, and gives no range.", "log10_of_the_precursor's_uptake_on_bare SiGe_over_that_on_SiO₂": {"r²SCAN+rVV10": [3.5, 3.1, 2.1], "rev-vdW-DF2": [3.6, 2.7, "1.3 to 3.2"], "optB88-vdW": [3.2, 2.6, "1.3 to 2.9"], "HSE06-D3(BJ)": [4.5, 4.1, 3.3], "spread": [1.3, 1.5, 2.0]}, "at_500_C": "By r²SCAN+rVV10, on bare SiGe the precursor is taken up by reacting (SiHCl₃ → SiHCl₂* + Cl* (one of its paths)), at about 10^0 s⁻¹. On SiO₂ the precursor is taken up by reacting (O–H* + SiHCl₃ → O–SiHCl₂* + HCl), at about 10^-3 s⁻¹. On SiO₂ that reaction may have an easier way than the one that is given, so the rate may be too low. Its calculated uptake is at least tenfold faster on bare SiGe by all 4 methods."}, "run_times": {"about": "Measured hours of all the calculations that this pair draws on, most of which other records share. A card is a GPU.", "programs": ["dft", "dft", "PET-MAD-S 1.6.0", "simple-dftd3 1.7"], "r²SCAN+rVV10": {"core_hours": 107.71}, "rev-vdW-DF2": {"core_hours": 7.66}, "optB88-vdW": {"core_hours": 10.78}, "HSE06-D3(BJ)": {"core_hours": 29.56}, "ωB97M-V": {"core_hours": 36.23, "card_hours": 0.01}, "searches, and other runs": {"core_hours": 79.66, "card_hours": 0.09}}}